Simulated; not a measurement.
{"formula": "Rb2Fe2Br7", "space_group": "P1", "property": "effective masses", "method": {"name": "r²SCAN+U+rVV10 without spin–orbit coupling or phonons, as the bare bands' conductivity masses, averaged over each edge's carriers at 300 K", "program": "The DFT code and BoltzTraP2 26.3.1"}, "notes": ["A carrier's mass is the harmonic mean over directions.", "The distance to the next band is the least at one k-point, among the states within 0.1 eV of the edge.", "The moments are held in their order, which a real crystal may have lost at 300 K. Another order, even of nearly the same energy, can halve or double a heavy mass.", "Values are capped at 50 mₑ. A heavier mass is only rough, and the interpolation's noise can make it far too light.", "These masses can depend strongly on the U, and with the same U two codes differed by a quarter in one of our tests. Real carriers in such a crystal may hop as small polarons, which are left out.", "The remaining notes are on the crystal's structure and ground state.", "In our tests on five chlorides and bromides, the gap in r²SCAN with a U was up to 1.5 eV too narrow.", "r²SCAN+U+rVV10 can choose the wrong magnetic order, or give one to a crystal that really has none.", "With a U, an order of the d orbitals can distort a crystal far more than it really does."], "caution": "Some of these results are doubtful; see the notes after them.", "values": {"electron_mass_mₑ": "over 50", "electron_masses_by_direction_mₑ": {"at 3° from [101]": 37, "at 17° from [1−1−1]": "over 50", "at 16° from [110]": "over 50"}, "electron_density_of_states_mass_mₑ": 16, "effective_density_of_conduction_states_at_300_K_per_cm3": 1.7e+21, "distance_to_the_next_conduction_band_of_its_spin_eV": 0.04, "hole_mass_mₑ": "over 50", "hole_masses_by_direction_mₑ": {"at 28° from [110]": "over 50", "at 7° from [10−1]": "over 50", "at 23° from [1−10]": "over 50"}, "hole_density_of_states_mass_mₑ": 15, "effective_density_of_valence_states_at_300_K_per_cm3": 1.5e+21, "distance_to_the_next_valence_band_of_its_spin_eV": 0.53}, "structure": {"cell": {"a": 6.032, "b": 7.192, "c": 9.181, "alpha": 107.78, "beta": 93.93, "gamma": 90.68}, "sites": [["Rb", "1a", 0, 0, 0], ["Rb", "1a", 0.4928, 0.5419, 0.4846], ["Fe", "1a", 0.1847, 0.0376, 0.4915], ["Fe", "1a", 0.3943, 0.4547, 0.9233], ["Br", "1a", 0.361, 0.8526, 0.2758], ["Br", "1a", 0.4918, 0.1833, 0.6704], ["Br", "1a", 0.4928, 0.7519, 0.8657], ["Br", "1a", 0.51, 0.2914, 0.1095], ["Br", "1a", 0.9797, 0.2672, 0.4099], ["Br", "1a", 0.9837, 0.8276, 0.5892], ["Br", "1a", 0.9874, 0.4393, 0.8981]], "relaxed_in": "r²SCAN+U+rVV10 (U = 2.5 eV on Fe)", "starting_structure": "a calculated one from the Alexandria database"}, "ground_state": {"method": "r²SCAN+U+rVV10", "program": "dft", "energy_above_hull_meV_per_atom": 59, "magnetic_order": "antiferromagnetic"}, "notes_on_the_results": {"notes": ["Electrons: 36.8 mₑ at 3° from [101], 180 at 17° from [1−1−1] and 290 at 16° from [110], with a harmonic mean of 83. Their density-of-states mass, with all bands and valleys, is 16.4 mₑ. At the edge's own wavevector, the next band of its spin lies 0.08 eV higher. Among the states within 0.1 eV of the edge, that vertical distance falls to about 0.04 eV.", "Holes: 71 mₑ at 28° from [110], 130 at 7° from [10−1] and 3100 at 23° from [1−10], with a harmonic mean of 140. Their density-of-states mass, with all bands and valleys, is 15.4 mₑ. At the edge's own wavevector, the next band of its spin lies 0.57 eV lower. Among the states within 0.1 eV of the edge, that vertical distance falls to about 0.53 eV.", "The magnetic cell is twice as large as the crystal's primitive cell. That folds the bands, so the next band can be the same one, brought from another wavevector.", "The remaining notes are on the crystal's structure and ground state.", "The crystal's relaxation began in space group C2/m with 11 atoms in the primitive cell, and didn't keep that symmetry."], "on_the_method": {"known_error": "We have no test on magnets or on bands as narrow as its electrons' and holes', whose masses depend strongly on the functional and the U, and whose real carriers often hop as small polarons."}}, "run_times": {"this_property": ["r²SCAN+U+rVV10 single point with band energies, 4 runs (22 atoms, 4×4×4 k-mesh, spin-polarised): from 2.8 min (bands at 42 k-points) to 8.2 min (bands at 320 k-points) on 16 vCPUs (Intel Xeon), summing to 21 min.", "BoltzTraP2, band interpolation and Boltzmann transport (22 atoms, 12 bands, 42 irreducible k-points): 5 s on 4 vCPUs (AMD EPYC).", "Together these used 5.6 vCPU-hours."]}}